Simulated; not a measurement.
{"formula": "Cs2AgPmI6", "space_group": "P-3m1", "property": "effective masses", "method": {"name": "r²SCAN+rVV10 without spin–orbit coupling or phonons, as the bare bands' conductivity masses, averaged over each edge's carriers at 300 K", "program": "Our DFT code and BoltzTraP2 26.3.1", "known_error": "We have no test with 4f electrons in the core, and in our tests against HSE06 with spin–orbit coupling, r²SCAN's mean masses were 8% off for the electrons of 12 semiconductors and 13% off for the holes of nine, which were mostly too light."}, "notes": ["A carrier's mass is the harmonic mean over directions.", "The distance to the next band is the least at one k-point, among the states within 0.1 eV of the edge.", "Spin–orbit coupling on its heavy atoms can change the masses markedly.", "Real 4f levels, which are left out, can lie within the gap, and then take the place of a band edge.", "Coordinates of k are in the reciprocal axes of the conventional cell.", "The remaining notes are on the crystal's structure and ground state.", "Pm is calculated as trivalent, with its 4f electrons held in the core, so their moment and levels are left out. Its PAW file is pslibrary's, regenerated with an added f projector that was set by agreement with VASP.", "r²SCAN+rVV10 puts Cu's and Ag's filled d levels too high, so such a compound's gap is typically 1 to 2 eV too narrow, and can close.", "With spin–orbit coupling a gap in r²SCAN+rVV10 is usually too narrow, so it needn't be nearer the real one than the gap without.", "The ground state's values with spin–orbit coupling are our DFT code's without it, plus the changes that VASP finds in r²SCAN, since our DFT code can't add it with our PAW files that hold 4f electrons in the core."], "caution": "The crystal's structure or ground state is in some doubt; see the notes after the results.", "structure": {"cell": {"a": 8.385, "c": 7.008}, "sites": [["Cs", "2d", "1/3", "2/3", 0.253], ["Ag", "1a", 0, 0, 0], ["Pm", "1b", 0, 0, 0.5], ["I", "6i", 0.1729, 0.8271, 0.7541]], "relaxed_in": "r²SCAN+rVV10", "starting_structure": "a calculated one from the Alexandria database"}, "values": {"electron_mass_mₑ": 0.82, "electron_masses_by_direction_mₑ": {"in the ab plane": 0.56, "along c": 8.6}, "electron_density_of_states_mass_mₑ": 1.6, "effective_density_of_conduction_states_at_300_K_per_cm3": 5.1e+19, "conduction_bottom_at": "near k = (0, 0, 0.17)", "distance_to_the_next_conduction_band_eV": 0.33, "hole_mass_mₑ": 1.7, "hole_masses_by_direction_mₑ": {"in the ab plane": 1.3, "along c": 4.1}, "hole_density_of_states_mass_mₑ": 6.9, "effective_density_of_valence_states_at_300_K_per_cm3": 4.6e+20, "valence_top_at": "near k = (0.33, 0, 0.39)", "distance_to_the_next_valence_band_eV": 0.0}, "ground_state": {"method": "r²SCAN+rVV10", "program": "our DFT code", "energy_above_hull_meV_per_atom": 0, "magnetic_order_without_4f_moments": "none"}, "notes_on_the_results": {"notes": ["The remaining notes are on the crystal's structure and ground state.", "The ground state's band edges weren't searched for again with spin–orbit coupling, so its gap with that may be too wide."]}, "run_times": {"this_property": ["Our DFT code, r²SCAN+rVV10 single point with band energies, 2 runs (10 atoms, 36 k-points): 6 s (bands at 2 k-points) and 9 s (bands at 24 k-points) on 4 vCPUs (AMD EPYC).", "Our DFT code, r²SCAN+rVV10 single point with band energies, 5 runs (10 atoms, 36 k-points): from 8 s (bands at 32 k-points) to 24 s (bands at 251 k-points) on 16 vCPUs, summing to 88 s.", "BoltzTraP2, band interpolation and Boltzmann transport (10 atoms, 6 bands, 420 irreducible k-points): 16 s on 4 vCPUs (Intel Xeon).", "Together these used 26 vCPU-minutes."]}}